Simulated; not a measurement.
{"formula": "DyCo(CN)6", "space_group": "P6_3/mmc", "property": "Bader charges", "method": {"name": "r²SCAN, with Bader's analysis of the density", "program": "our DFT code", "known_error": "In our tests on ten compounds of lanthanides with 4f in the core, our DFT code's charge on the lanthanide was 0.03 to 0.08 e higher than VASP's, and no other element's differed by more."}, "notes": ["A Bader charge is not an oxidation state: in a salt it's usually smaller, and in an alloy it also counts how the atoms share the space.", "Our own script averages the atoms' charges, and gives any maximum of the density on a bond between two like atoms of a non-metal or metalloid to those atoms.", "The remaining notes are on the crystal's structure and ground state.", "Dy is calculated as trivalent, with its 4f electrons held in the core, so their moment and levels are left out. Its PAW file is pslibrary's, regenerated with an added f projector that was set by agreement with VASP.", "The gap in r²SCAN is usually too narrow, but the 4f levels that are left out, above all Pr's and Tb's, can really lie inside a wide gap, and make the real one narrower still.", "r²SCAN puts the magnetic metals Cr, Fe and Co too low in energy beside many of their compounds, so this crystal's energy above the hull may be too high."], "values": {"mean_charges_e": {"Dy": 2.31, "Co": 1.02, "C": 0.95, "N": -1.5}, "mean_basin_volumes_Å3": {"Dy": 15.1, "Co": 7.7, "C": 10.4, "N": 21.6}}, "structure": {"cell": {"a": 7.413, "c": 12.983}, "sites": [["Dy", "2c", "1/3", "2/3", 0.25], ["Co", "2a", 0, 0, 0], ["C", "12k", 0.1183, 0.2366, 0.0834], ["N", "12k", 0.191, 0.382, 0.1362]], "relaxed_in": "r²SCAN", "starting_structure": "a measured one from the Crystallography Open Database"}, "ground_state": {"method": "r²SCAN", "program": "our DFT code", "energy_above_hull_meV_per_atom": 237, "magnetic_order_without_4f_moments": "none"}, "notes_on_the_results": {"notes": ["The basins leave out 31% of the cell, where the density is under 0.001 electrons per bohr³."]}, "run_times": {"this_property": ["Our DFT code, r²SCAN single point with Bader charges (28 atoms, 75 k-points): 68 s on 4 vCPUs (AMD EPYC)."]}}